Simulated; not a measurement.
{"formula": "MgGa2TeO6", "space_group": "C2/c", "property": "refractive index and optical absorption", "method": {"name": "r²SCAN by independent particles, moved to HSE06's gap, without excitons, local fields, phonons or spin–orbit coupling", "program": "dft", "known_error": "In our tests on 54 crystals with direct gaps over 1.2 eV, it missed the refractive index measured below the gap by 3% on average, while Abbe numbers were about a quarter too high, and absorption near the edge was often only half the measured."}, "notes": ["Local fields, which are strong in a molecule or a molecular ion, would lower the index most along its bonds, and can halve the birefringence. If p, d or f levels of Te form a band edge, spin–orbit coupling mixes them, which can shrink the spread between polarisations.", "Coordinates of k are in the reciprocal axes of the conventional cell.", "The remaining notes are on the crystal's structure and ground state.", "The gap in r²SCAN is typically 20 to 30% too narrow, by our tests."], "values": {"refractive_index_at_long_wavelengths": 1.98, "electronic_permittivity": 3.94, "refractive_index_at_589_nm": 2.03, "refractive_index_at_589_nm_by_polarisation": {"along b": 1.96, "at 33° from a": 2.07, "at 20° from c": 2.08}, "birefringence_at_long_wavelengths": 0.103, "birefringence_at_589_nm": 0.116, "abbe_number": 27, "onset_of_direct_absorption_at_1_per_μm_eV": 4.3, "onset_above_band_gap_eV": 0.03, "onset_of_direct_absorption_at_10_per_μm_eV": 4.58, "direct_absorption_at_589_nm_per_μm": 0, "efficiency_of_an_ideal_solar_cell_0.5_μm_thick_by_direct_absorption_percent": 0.0}, "structure": {"cell": {"a": 10.369, "b": 8.609, "c": 5.509, "beta": 103.03}, "sites": [["Mg", "4e", 0, 0.0926, 0.25], ["Ga", "8f", 0.2126, 0.4009, 0.2628], ["Te", "4e", 0, 0.7174, 0.25], ["O", "8f", 0.0994, 0.1075, 0.6406], ["O", "8f", 0.1173, 0.2358, 0.1021], ["O", "8f", 0.1658, 0.4303, 0.559]], "relaxed_in": "r²SCAN", "starting_structure": "a calculated one from the Alexandria database"}, "ground_state": {"method": "r²SCAN", "program": "dft", "energy_above_hull_meV_per_atom": 57, "magnetic_order": "none"}, "notes_on_the_results": {"notes": ["Every transition is moved up by 0.83 eV, which makes the least direct gap 4.30 eV, as in HSE06. The band gap in HSE06 is 4.27 eV, and without phonons nothing is absorbed between the two.", "The transition across r²SCAN's least direct gap, at the zone-boundary point k = (1, 0, 0), is allowed: its Kane energy 2|p|²/m is 1.32 eV, as a mean over polarisations.", "Some polarisation reaches 1 per μm at 4.30 eV, and at 4.67 eV all of them do, a spread of 0.37 eV. The first polarisation lies perpendicular to the bc plane and the last perpendicular to the ab plane, 79° apart.", "Up to 11 eV, the mean ε₂, smoothed, has peaks of 2.1 at 5.1 eV, 5.3 at 6.6 eV and 4.1 at 7.8 eV.", "The onsets share the error of HSE06's gap. In our tests on crystals other than halides to which it gave 4 to 6 eV, HSE06 missed 14 measured band gaps by 0.4 eV on average, nearly always too narrow, and 28 edges of absorption by as much, either way."]}, "run_times": {"this_property": ["HSE06 single point with band energies (20 atoms, 30 k-points, bands at 5 k-points): 29 s on 16 vCPUs (AMD EPYC).", "r²SCAN single point with independent-particle optics, 2 runs (20 atoms, 75 k-points): 21 s (1 k-point for the optics, 31 empty bands) and 6.7 min (55 empty bands) on 4 vCPUs (AMD EPYC).", "Together these used 36 vCPU-minutes."]}}